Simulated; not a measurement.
{"formula": "Ta4CrMn", "space_group": "P4/mmm", "property": "electric field gradients and quadrupole couplings", "method": {"name": "r²SCAN", "program": "dft", "known_error": "In our tests on 74 crystals, none a known magnet or with a U, 83 quadrupole couplings lay typically 10% from the measured ones, but small ones can be far off, and in four salts with nearly degenerate d orbitals Fe's Mössbauer splittings were mostly 1.6 to 3 times too large."}, "notes": ["The gradients are for atoms at rest. Vzz is the tensor's principal value of largest size. A coupling is the size of eQVzz/h, for the isotope's tabulated quadrupole moment Q (Stone, IAEA, INDC(NDS)-0833, 2021). A site's number counts its element's sites in the structure's order.", "Spin–orbit coupling is left out, which can move the gradients at and beside Ta. In our tests it moved some heavy elements' by next to nothing, and Bi's in Bi₂Se₃ by over half.", "The gradients are those of the magnetic state, whose order, uneven filling of the orbitals or slight distortion can give a site a gradient or an asymmetry that the structure's symmetry forbids. Where it makes a site's atoms differ, the largest is given. An NQR line leaves out the hyperfine field of that order, which would split it.", "The remaining notes are on the crystal's structure and ground state.", "r²SCAN puts the magnetic metals Cr, Fe and Co too low in energy beside many of their compounds, so one that has been made can seem unstable, most of all where that element is among its competing phases."], "caution": "Some of these results are doubtful; see the notes after them.", "structure": {"cell": {"a": 3.105, "c": 9.74}, "sites": [["Ta", "2g", 0, 0, 0.3462], ["Ta", "2h", 0.5, 0.5, 0.1552], ["Cr", "1a", 0, 0, 0], ["Mn", "1d", 0.5, 0.5, 0.5]], "relaxed_in": "r²SCAN", "starting_structure": "a guess, made by putting other elements into a known structure and scaling its cell"}, "values": {"sites": {"Ta1": {"Vzz_1e21_V_per_m2": 1.18, "asymmetry": 0.0, "isotope": "181Ta", "quadrupole_coupling_size_MHz": 90.6, "highest_NQR_line_MHz": 19.4}, "Ta2": {"Vzz_1e21_V_per_m2": 3.88, "asymmetry": 0.0, "isotope": "181Ta", "quadrupole_coupling_size_MHz": 297, "highest_NQR_line_MHz": 63.7}, "Cr": {"Vzz_1e21_V_per_m2": 1.31, "asymmetry": 0.0, "isotope": "53Cr", "quadrupole_coupling_size_MHz": 4.73, "highest_NQR_line_MHz": 2.37}, "Mn": {"Vzz_1e21_V_per_m2": -0.94, "asymmetry": 0.0, "Vzz_axis": "along c", "isotope": "55Mn", "quadrupole_coupling_size_MHz": 7.52, "highest_NQR_line_MHz": 2.26}}}, "ground_state": {"method": "r²SCAN", "program": "dft", "energy_above_hull_meV_per_atom": 41, "magnetic_order": "ferromagnetic", "kind_of_order_is_decided_in_this_method": false}, "notes_on_the_results": {"notes": ["By Löwdin's projections, Mn's d orbitals hold 5.98 electrons, and dxy + dx²−y² − (dxz + dyz)/2 − dz² is −0.03, with z along the axis of Vzz. These counts move charge from anions to cations, so they compare only between sites with like neighbours, and to about 0.03 electron. A positive imbalance makes Vzz more positive, but uneven p orbitals, which aren't counted, often outweigh it.", "At Ta1, Ta2 and Cr, a coarser mesh of k-points may change the gradient by up to a quarter, or by 0.04 × 10²¹ V/m² where it is small.", "The remaining notes are on the crystal's structure and ground state.", "The magnetic order is undecided, since the lowest states are too close to rank with confidence. DFT often gives a metal weak moments that the real one lacks, so this one's may not be real."]}, "run_times": {"this_property": ["r²SCAN single point with electric field gradients, 2 runs (6 atoms, spin-polarised): 30 s (1,936 k-points) and 49 s (4,056 k-points) on 16 vCPUs (AMD EPYC).", "r²SCAN single point (6 atoms, 968 k-points, spin-polarised): 60 s on 4 vCPUs (AMD EPYC).", "Together these used 25 vCPU-minutes."]}}